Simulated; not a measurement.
{"formula": "SrPd6Ga12", "space_group": "R-3m", "property": "plasma frequency and Fermi velocity", "method": {"name": "r²SCAN", "program": "The DFT code and BoltzTraP2 26.3.1", "known_error": "In our tests on 28 metals, its plasma frequencies missed the measured ones by 13% in the median and were mostly too high, most of all in the magnets Fe and FeSn, at 1.7 and 2.6 times the measured."}, "notes": ["BoltzTraP2 interpolated the bands from 3744 irreducible k-points. The sums over the Fermi surface are at 300 K, without spin–orbit coupling. The plasma frequency is Drude's, unscreened. All electrons are taken to have one mean free path λ, which isn't calculated. Correlations that make electrons heavier are left out."], "structure": {"cell": {"a": 11.261, "c": 8.956}, "sites": [["Sr", "3a", 0, 0, 0], ["Pd", "18h", 0.1424, 0.8576, 0.5695], ["Ga", "18g", 0.3895, 0, 0.5], ["Ga", "18h", 0.0847, 0.9153, 0.316]], "relaxed_in": "r²SCAN", "starting_structure": "a calculated one from the Alexandria database"}, "values": {"plasma_frequency_eV": 2.52, "rms_fermi_velocity_1e5_m_per_s": 4.54, "resistivity_times_mean_free_path_1e-16_ohm_m2": 38.0, "lowest_plasma_frequency_eV": 2.49, "highest_plasma_frequency_eV": 2.57, "resistivity_times_mean_free_path_along_best_axis_1e-16_ohm_m2": 34.4, "resistivity_times_mean_free_path_along_worst_axis_1e-16_ohm_m2": 40.2}, "ground_state": {"method": "r²SCAN", "program": "dft", "energy_above_hull_meV_per_atom": 48, "magnetic_order": "none"}, "notes_on_the_results": {"notes": ["The plasma frequency is 2.49 eV in the ab plane and 2.57 along c, with a root mean square of 2.52. On their own k-mesh, these sums have 0.20 states per eV and atom at the Fermi level.", "The resistivity times λ is 40.2 × 10⁻¹⁶ Ω m² in the ab plane and 34.4 along c, with a harmonic mean of 38.0."]}, "run_times": {"this_property": ["r²SCAN single point with band energies, 15 runs (19 atoms, 175 k-points): from 26 s (bands at 85 k-points) to 3.7 min (bands at 936 k-points) on 16 vCPUs, summing to 26 min.", "BoltzTraP2, band interpolation and Boltzmann transport, 5 runs (19 atoms): from 3 s (6 bands, 34 irreducible k-points) to 10 s (7 bands, 1,335 irreducible k-points) on 4 vCPUs (AMD EPYC), summing to 25 s.", "BoltzTraP2, band interpolation and Boltzmann transport (19 atoms, 7 bands, 3,744 irreducible k-points): 70 s on 32 vCPUs (AMD EPYC).", "Together these used 7.5 vCPU-hours."]}}